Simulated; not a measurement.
{"formula": "Y2Zn2Se", "space_group": "R-3m", "property": "plasma frequency and Fermi velocity", "method": {"name": "r²SCAN", "program": "The DFT code and BoltzTraP2 26.3.1", "known_error": "In our tests on 28 metals, its plasma frequencies missed the measured ones by 13% in the median and were mostly too high, most of all in the magnets Fe and FeSn, at 1.7 and 2.6 times the measured."}, "notes": ["BoltzTraP2 interpolated the bands from 213 irreducible k-points. The sums over the Fermi surface are at 300 K, without spin–orbit coupling. The plasma frequency is Drude's, unscreened. All electrons are taken to have one mean free path λ, which isn't calculated. Correlations that make electrons heavier are left out."], "structure": {"cell": {"a": 4.104, "c": 22.748}, "sites": [["Y", "6c", 0, 0, 0.4099], ["Zn", "6c", 0, 0, 0.1716], ["Se", "3a", 0, 0, 0]], "relaxed_in": "r²SCAN", "starting_structure": "a calculated one from the Alexandria database"}, "values": {"plasma_frequency_eV": 3.98, "rms_fermi_velocity_1e5_m_per_s": 4.19, "resistivity_times_mean_free_path_1e-16_ohm_m2": 14.2, "lowest_plasma_frequency_eV": 3.45, "highest_plasma_frequency_eV": 4.23, "resistivity_times_mean_free_path_along_best_axis_1e-16_ohm_m2": 13.0, "resistivity_times_mean_free_path_along_worst_axis_1e-16_ohm_m2": 17.3}, "ground_state": {"method": "r²SCAN", "program": "dft", "energy_above_hull_meV_per_atom": 16, "magnetic_order": "none"}, "notes_on_the_results": {"notes": ["The plasma frequency is 4.23 eV in the ab plane and 3.45 along c, with a root mean square of 3.98. On their own k-mesh, these sums have 0.77 states per eV and atom at the Fermi level.", "The resistivity times λ is 13.0 × 10⁻¹⁶ Ω m² in the ab plane and 17.3 along c, with a harmonic mean of 14.2."]}, "run_times": {"this_property": ["r²SCAN single point with band energies, 3 runs (5 atoms, 400 k-points): from 10 s (bands at 80 k-points) to 15 s (bands at 320 k-points) on 4 vCPUs (AMD EPYC), summing to 39 s.", "BoltzTraP2, band interpolation and Boltzmann transport, 2 runs (5 atoms, 3 bands): 5 s (80 irreducible k-points) and 5 s (213 irreducible k-points) on 4 vCPUs (AMD EPYC).", "Together these used 3.3 vCPU-minutes."]}}